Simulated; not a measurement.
{"formula": "Li2CaPuO6", "space_group": "R-3", "property": "effective masses", "method": {"name": "r²SCAN without spin–orbit coupling or phonons, as the bare bands' conductivity masses, averaged over each edge's carriers at 300 K", "program": "The DFT code and BoltzTraP2 26.3.1"}, "notes": ["A carrier's mass is the harmonic mean over directions.", "The distance to the next band is the least at one k-point, among the states within 0.1 eV of the edge.", "Values are capped at 50 mₑ. A heavier mass is only rough, and the interpolation's noise can make it far too light.", "In reality an actinide's 5f bands are much changed by spin–orbit coupling and by correlation, which are left out, so the figures for any edge that is made of them are only a rough guide.", "Coordinates of k are in the reciprocal axes of the conventional cell.", "The remaining notes are on the crystal's structure and ground state.", "The ground state's two gaps alone don't show whether spin–orbit coupling has inverted the bands.", "Where empty 5f levels set the gap, that in r²SCAN can be far narrower than a hybrid functional's, and we haven't tested it against measurement.", "With spin–orbit coupling a gap in r²SCAN is usually too narrow, unless the bands are inverted, so it needn't be nearer the real one than the gap without."], "caution": "Some of these results are doubtful; see the notes after them.", "structure": {"cell": {"a": 5.263, "c": 15.829}, "sites": [["Li", "6c", 0, 0, 0.1923], ["Ca", "3a", 0, 0, 0], ["Pu", "3b", 0, 0, 0.5], ["O", "18f", 0.0135, 0.3644, 0.2341]], "relaxed_in": "r²SCAN", "starting_structure": "a calculated one from the Alexandria database"}, "values": {"electron_mass_mₑ": "over 50", "electron_masses_by_direction_mₑ": {"in the ab plane": "over 50", "along c": "over 50"}, "electron_density_of_states_mass_mₑ": "over 50", "conduction_bottom_at": "zone-boundary point k = (0, 0, 1.5)", "distance_to_the_next_conduction_band_eV": 0.98, "hole_mass_mₑ": 4.9, "hole_masses_by_direction_mₑ": {"in the ab plane": 4.5, "along c": 6.1}, "hole_density_of_states_mass_mₑ": 18, "effective_density_of_valence_states_at_300_K_per_cm3": 1.9e+21, "valence_top_at": "zone-boundary point k = (0, 0.5, 1)", "distance_to_the_next_valence_band_eV": 0.02}, "ground_state": {"method": "r²SCAN", "program": "dft", "energy_above_hull_meV_per_atom": 134, "magnetic_order": "none", "kind_of_order_is_decided_in_this_method": false}, "notes_on_the_results": {"notes": ["Electrons, whose edge lies at the zone-boundary point k = (0, 0, 1.5): 320 mₑ in the ab plane and 1500 along c, with a harmonic mean of 430. Their density-of-states mass, with all bands and valleys, is 54 mₑ. At the edge's own wavevector, the next band lies 0.98 eV higher. Among the states within 0.1 eV of the edge, that vertical distance is no smaller.", "HSE06 puts the valence top near k = (0.43, −0.26, 0.33), so the holes' masses may differ from these.", "The gap of these bands, 0.61 eV, is well under HSE06's with spin–orbit coupling, 2.04, so their edges may be other states than the real ones, or have other shapes.", "The remaining notes are on the crystal's structure and ground state.", "The magnetic order is undecided, since the lowest states are too close to rank with confidence.", "In the search of magnetic orders, one start in a larger cell ended lower, in a structure of lower symmetry."], "on_the_method": {"known_error": "We have no test on bands as narrow as its electrons' and holes', whose masses depend strongly on the functional, and whose real carriers often hop as small polarons."}}, "run_times": {"this_property": ["r²SCAN single point with band energies (10 atoms, 200 k-points, bands at 78 k-points): 17 s on 4 vCPUs (Intel Xeon).", "r²SCAN single point with band energies, 4 runs (10 atoms, 200 k-points): from 7 s (bands at 270 k-points) to 14 s (bands at 320 k-points) on 16 vCPUs (Intel Xeon), summing to 44 s.", "BoltzTraP2, band interpolation and Boltzmann transport (10 atoms, 4 bands, 615 irreducible k-points): 9 s on 4 vCPUs (AMD EPYC).", "Together these used 13 vCPU-minutes."]}}